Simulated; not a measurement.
{"formula": "CsCdBi", "space_group": "P4/nmm", "property": "plasma frequency and Fermi velocity", "method": {"name": "r²SCAN+rVV10", "program": "The DFT code and BoltzTraP2 26.3.1", "known_error": "In our tests on 28 metals, its plasma frequencies missed the measured ones by 13% in the median and were mostly too high, most of all in the magnets Fe and FeSn, at 1.7 and 2.6 times the measured."}, "notes": ["The sums over the Fermi surface are at 300 K, without spin–orbit coupling. The plasma frequency is Drude's, unscreened. All electrons are taken to have one mean free path λ, which isn't calculated. Correlations that make electrons heavier are left out."], "caution": "Some of these results are doubtful; see the notes after them.", "values": {"plasma_frequency_eV": 1.31, "rms_fermi_velocity_1e5_m_per_s": 4.34, "resistivity_times_mean_free_path_1e-16_ohm_m2": 145, "lowest_plasma_frequency_eV": 0.27, "highest_plasma_frequency_eV": 1.6, "resistivity_times_mean_free_path_along_best_axis_1e-16_ohm_m2": 99.2, "resistivity_times_mean_free_path_along_worst_axis_1e-16_ohm_m2": null}, "structure": {"origin_choice": 2, "cell": {"a": 5.041, "c": 8.94}, "sites": [["Cs", "2c", 0.25, 0.25, 0.3441], ["Cd", "2a", 0.75, 0.25, 0], ["Bi", "2c", 0.25, 0.25, 0.8086]], "relaxed_in": "r²SCAN+rVV10", "starting_structure": "a calculated one from the Open Quantum Materials Database"}, "ground_state": {"method": "r²SCAN+rVV10", "program": "dft", "energy_above_hull_meV_per_atom": 0, "magnetic_order": "none"}, "notes_on_the_results": {"notes": ["The plasma frequency is 1.60 eV in the ab plane and 0.27 along c, with a root mean square of 1.31. On their own k-mesh, these sums have 0.13 states per eV and atom at the Fermi level.", "The resistivity times λ is 99.2 × 10⁻¹⁶ Ω m² in the ab plane and 1800 along c, with a harmonic mean of 145. A product of over 999 isn't given as a value, since it is only rough, and the k-mesh's noise can make it far too low.", "A check of the slopes at some points suggests that the interpolation makes the plasma frequency about 3% too low.", "In this method it has few carriers, whose number rests on a slight overlap of the bands, so these figures are only rough.", "The remaining notes are on the crystal's structure and ground state.", "An estimate puts this formula's other structure higher. It rests on a stored DFT result in the DFT code's r²SCAN, shifted by a fit to the scale of the DFT code's r²SCAN+rVV10. Only the shift depends on a structure that a learned potential relaxed.", "Spin–orbit coupling takes the ground state's density of states at the Fermi level from 0.12 to 0.09 per eV per atom."]}, "run_times": {"this_property": ["r²SCAN+rVV10 single point with band energies (6 atoms, 192 k-points, bands at 50 k-points): 18 s on 4 vCPUs (Intel Xeon).", "r²SCAN+rVV10 single point with band energies, 15 runs (6 atoms, 192 k-points): from 10 s (bands at 224 k-points) to 2.6 min (bands at 3,510 k-points) on 16 vCPUs (Intel Xeon), summing to 9.3 min.", "BoltzTraP2, band interpolation and Boltzmann transport, 5 runs (6 atoms, 4 bands): from 2 s (50 irreducible k-points) to 14 s (1,477 irreducible k-points) on 4 vCPUs (Intel Xeon), summing to 25 s.", "BoltzTraP2, band interpolation and Boltzmann transport, 2 runs (6 atoms, 4 bands): 79 s (3,971 irreducible k-points) and 9.3 min (10,530 irreducible k-points) on 32 vCPUs (AMD EPYC).", "Together these used 8.2 vCPU-hours."]}}